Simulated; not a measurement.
{"formula": "Ba2Ca3Pd4", "space_group": "P2_1/c", "property": "relaxed structure and formation energy", "method": {"name": "r²SCAN", "program": "dft", "known_error": "On alloys and other crystals with few anions or none in our tests, it missed measured formation enthalpies by 0.05 eV per atom and volumes by 1.5% on average. Its competing phases and elements may have used any of our builds. Put on one zero, their energies agreed within 0.13 meV per atom in nine of ten, but about one magnetic run in fifty ended in another state."}, "notes": ["A learned potential took the relaxation's first steps, and DFT finished it. No distortion of lower symmetry was looked for, except any that an order of spins or orbitals brings, so the crystal may be unstable against one.", "The hull is built from a list of measured and predicted phases of these elements, in the same method. Most of those were relaxed by a learned potential and then loosely by DFT, which in a few left the potential's cell as it was.", "In our tests the cohesive energies of 22 transition metals missed by 0.4 eV per atom on average, and a compound carries its elements' errors in proportion.", "The states at the Fermi level are averaged over about 0.1 eV.", "A label such as Ca1 counts that element's sites, in the structure's order.", "The formation energy is relative to bcc Ba, fcc Ca and fcc Pd (ferromagnetic in r²SCAN, unlike the real metal; the moments lower that metal by about 10 meV per Pd atom).", "Our list of phases has no other structure of this formula, so none was compared."], "structure": {"cell": {"a": 8.083, "b": 8.108, "c": 7.936, "beta": 108.58}, "sites": [["Ba", "4e", 0.3063, 0.1754, 0.4261], ["Ca", "2a", 0, 0, 0], ["Ca", "4e", 0.2512, 0.6719, 0.2486], ["Pd", "4e", 0.002, 0.6219, 0.8775], ["Pd", "4e", 0.4114, 0.5373, 0.6203]], "relaxed_in": "r²SCAN", "before_relaxation": {"source": "a calculated one from the Alexandria database", "space_group": "P2_1/c", "cell": {"a": 8.129, "b": 8.154, "c": 8.007, "beta": 108.76}, "sites": [["Ba", "4e", 0.3074, 0.1745, 0.4273], ["Ca", "2a", 0, 0, 0], ["Ca", "4e", 0.2514, 0.6701, 0.2488], ["Pd", "4e", 0.0026, 0.6233, 0.8765], ["Pd", "4e", 0.4104, 0.5388, 0.6211]]}}, "values": {"formation_energy_eV_per_atom": -0.615, "energy_above_hull_meV_per_atom": 0, "cohesive_energy_eV_per_atom": 3.58, "band_gap_eV": 0.0, "states_at_fermi_level_per_eV_per_atom": 0.4, "unenhanced_sommerfeld_coefficient_mJ_per_K2_per_mol_of_atoms": 0.94, "density_g_per_cm3": 5.53, "volume_Å3_per_atom": 27.39, "magnetic_order": "none", "dimensions_of_bonding": 3, "is_polar": false, "nearest_neighbours_Å": {"Pd–Pd": 2.78, "Ca–Pd": 3.02, "Ba–Pd": 3.3}, "neighbours": {"Ba": "7 Pd at 3.30 to 3.77 Å, 4 Ca (2 at 3.78, 1 at 3.89 and 1 at 3.93 Å) and 3 Ba (1 at 4.12 and 2 at 4.15 Å)", "Ca1": "6 Pd (2 at 3.15, 2 at 3.17 and 2 at 3.22 Å), 4 Ca (2 at 3.54 and 2 at 3.55 Å) and 4 Ba at 3.78 Å", "Ca2": "6 Pd at 3.02 to 3.10 Å, 2 Ca at 3.54 and 3.55 Å and 2 Ba at 3.89 and 3.93 Å", "Pd1": "1 Pd at 2.78 Å, 5 Ca at 3.02 to 3.22 Å and 3 Ba (1 at 3.30, 1 at 3.36 and 1 at 3.38 Å)", "Pd2": "1 Pd at 2.79 Å, 4 Ca (2 at 3.02, 1 at 3.10 and 1 at 3.17 Å) and 4 Ba (2 at 3.30, 1 at 3.36 and 1 at 3.77 Å)"}, "lowest_mixture_of_other_formulas": [{"formula": "Ca3Pd2", "space_group": "R-3", "share_of_atoms": 0.556, "formation_energy_eV_per_atom": -0.621, "structure_is_from": "the Materials Project"}, {"formula": "BaPd", "space_group": "P6_3/mmc", "share_of_atoms": 0.444, "formation_energy_eV_per_atom": -0.589, "structure_is_from": "the Materials Project"}], "energy_above_that_mixture_meV_per_atom": -8}, "notes_on_the_results": {"notes": ["The relaxed crystal is itself among the listed phases, one from Alexandria.", "No lower state came from starting with parallel spins."]}, "run_times": {"relaxation_and_ground_state": ["The learned potential PET-MAD, first guess at the structure, which DFT may not use (18 atoms): 10 s on 4 vCPUs (AMD EPYC).", "r²SCAN single point (18 atoms, 3×3×3 k-mesh, spin-polarised): 38 s on 4 vCPUs (Intel Xeon).", "r²SCAN single point, 4 runs (18 atoms): from 10 s (72 k-points, light settings) to 26 s (180 k-points) on 16 vCPUs (AMD EPYC), summing to 77 s.", "r²SCAN relaxation (18 atoms, 90 k-points, 4 steps): 44 s on 16 vCPUs (Intel Xeon).", "r²SCAN single point with band energies (18 atoms, 90 k-points, bands at 161 k-points): 88 s on 16 vCPUs (Intel Xeon).", "Together these used 59 vCPU-minutes."]}}